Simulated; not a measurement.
{"formula": "Zr2Ni6Si", "space_group": "C2/m", "property": "relaxed structure and formation energy", "method": {"name": "r²SCAN", "program": "dft", "known_error": "On alloys and other crystals with few anions or none in our tests, it missed measured formation enthalpies by 0.05 eV per atom and volumes by 1.5% on average. Its competing phases and elements may have used any of our builds. Put on one zero, their energies agreed within 0.13 meV per atom in nine of ten, but about one magnetic run in fifty ended in another state."}, "notes": ["A learned potential took the relaxation's first steps, and DFT finished it. No distortion of lower symmetry was looked for, except any that an order of spins or orbitals brings, so the crystal may be unstable against one.", "The hull is built from a list of measured and predicted phases of these elements, in the same method. Most of those were relaxed by a learned potential and then loosely by DFT, which in a few left the potential's cell as it was.", "In our tests the cohesive energies of 22 transition metals missed by 0.4 eV per atom on average, and a compound carries its elements' errors in proportion.", "The states at the Fermi level are averaged over about 0.1 eV.", "A label such as Ni1 counts that element's sites, in the structure's order.", "The formation energy is relative to ω-Zr (lower in r²SCAN than its usual form), ferromagnetic fcc Ni and diamond Si.", "Our list of phases has no other structure of this formula, so none was compared."], "values": {"formation_energy_eV_per_atom": -0.57, "energy_above_hull_meV_per_atom": 19, "cohesive_energy_eV_per_atom": 5.46, "band_gap_eV": 0.0, "states_at_fermi_level_per_eV_per_atom": 0.68, "unenhanced_sommerfeld_coefficient_mJ_per_K2_per_mol_of_atoms": 1.6, "density_g_per_cm3": 8.15, "volume_Å3_per_atom": 12.74, "magnetic_order": "none", "dimensions_of_bonding": 3, "is_polar": false, "nearest_neighbours_Å": {"Ni–Si": 2.32, "Ni–Ni": 2.38, "Zr–Ni": 2.7}, "neighbours": {"Zr": "12 Ni at 2.70 to 2.87 Å, 2 Si at 2.87 and 2.94 Å and 2 Zr at 3.20 and 3.31 Å", "Ni1": "2 Si at 2.32 Å, 6 Ni (2 at 2.38 and 4 at 2.49 Å) and 4 Zr (2 at 2.83 and 2 at 2.87 Å) [icosahedron]", "Ni2": "7 Ni at 2.43 to 2.74 Å, 1 Si at 2.47 Å and 4 Zr at 2.70 to 2.79 Å", "Si": "8 Ni (4 at 2.32 and 4 at 2.47 Å) and 4 Zr (2 at 2.87 and 2 at 2.94 Å) [icosahedron]"}, "lowest_mixture_of_other_formulas": [{"formula": "Zr6Ni16Si7", "space_group": "Fm-3m", "share_of_atoms": 0.46, "formation_energy_eV_per_atom": -0.787, "structure_is_from": "the Materials Project"}, {"formula": "Zr2Ni7", "space_group": "C2/m", "share_of_atoms": 0.286, "formation_energy_eV_per_atom": -0.402, "structure_is_from": "the Materials Project"}, {"formula": "ZrNi3", "space_group": "P6_3/mmc", "share_of_atoms": 0.254, "formation_energy_eV_per_atom": -0.441, "structure_is_from": "the Materials Project"}], "energy_above_that_mixture_meV_per_atom": 19}, "structure": {"cell": {"a": 4.77, "b": 7.962, "c": 6.243, "beta": 104.77}, "sites": [["Zr", "4i", 0.3995, 0, 0.7256], ["Ni", "4e", 0.25, 0.25, 0], ["Ni", "8j", 0.1158, 0.1658, 0.3451], ["Si", "2a", 0, 0, 0]], "relaxed_in": "r²SCAN", "before_relaxation": {"source": "a calculated one, made by putting other elements into a structure from the Materials Project or the Crystallography Open Database and relaxing it with the learned potential PET-OMat", "space_group": "C2/m", "cell": {"a": 4.799, "b": 8.042, "c": 6.283, "beta": 105.7}, "sites": [["Zr", "4i", 0.396, 0, 0.7263], ["Ni", "4e", 0.25, 0.25, 0], ["Ni", "8j", 0.1211, 0.1638, 0.3446], ["Si", "2a", 0, 0, 0]]}}, "notes_on_the_results": {"notes": ["No lower state came from starting with parallel or opposed spins."]}, "run_times": {"relaxation_and_ground_state": ["The learned potential PET-OMat, first guess at the structure, which DFT may not use (9 atoms): 10 s on 4 vCPUs (AMD EPYC).", "r²SCAN single point, 12 runs: from 9 s (9 atoms, 288 k-points, light settings) to 88 s (18 atoms, 144 k-points, spin-polarised, light settings) on 4 vCPUs, summing to 7.2 min.", "r²SCAN relaxation (9 atoms, 360 k-points, 6 steps): 22 s on 4 vCPUs (Intel Xeon 6975P-C).", "r²SCAN single point with band energies (9 atoms, 420 k-points, bands at 534 k-points): 39 s on 4 vCPUs (Intel Xeon 6975P-C).", "Together these used 34 vCPU-minutes."]}}